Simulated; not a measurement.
{"formula": "CoNi5Ga6", "space_group": "Immm", "property": "altermagnetism and spin splitting", "method": {"name": "r²SCAN", "program": "dft", "known_error": "Its classing of a given order agreed with a second analysis for all 137 antiferromagnets in our tests, so it is as sure as the calculated order and structure."}, "notes": ["The remaining notes are on the crystal's structure and ground state.", "r²SCAN puts the magnetic metals Cr, Fe and Co too low in energy beside many of their compounds, so one that has been made can seem unstable, most of all where that element is among its competing phases.", "r²SCAN can give a metal moments that are too large, or that the real one lacks, and can choose the wrong order."], "structure": {"cell": {"a": 4.085, "b": 5.723, "c": 12.252}, "sites": [["Co", "2a", 0, 0, 0], ["Ni", "2d", 0.5, 0, 0.5], ["Ni", "4i", 0, 0, 0.3312], ["Ni", "4j", 0.5, 0, 0.1651], ["Ga", "4h", 0, 0.2479, 0.5], ["Ga", "8l", 0, 0.2509, 0.1666]], "relaxed_in": "r²SCAN", "starting_structure": "a calculated one from the Alexandria database"}, "values": {"is_altermagnet": false, "largest_spin_moment_within_a_sphere_μB": 1.27}, "ground_state": {"method": "r²SCAN", "program": "dft", "energy_above_hull_meV_per_atom": 47, "magnetic_order": "antiferromagnetic"}, "notes_on_the_results": {"notes": ["In the calculated order, spins are parallel out to 7.03 Å, and opposed in all of the Co–Co pairs at 7.06 Å and in none at 8.17 Å. The real crystal's pattern can be another.", "It isn't an altermagnet, since a translation takes one spin's atoms to the other's, which makes the two spins' bands the same at every k-point. None of the orders that were searched is one.", "The remaining notes are on the crystal's structure and ground state.", "The crystal's relaxation began in space group C2/m with 12 atoms in the primitive cell, and ended within 0.03 Å of the higher symmetry of space group Immm."]}}